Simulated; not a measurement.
{"material": "amorphous SiO₂/largely crystalline HfO₂ with an oxide layer of 50% Li and 50% U", "family": "dipole layers between amorphous silica and largely crystalline hafnia", "design": {"dopant": "Li", "codopant": "U", "share": 50}, "added_cations_1e14_per_cm2": {"Li": 3.63, "U": 3.63}, "method": "Learned potentials made this structure. NEP89 quenched the two films, and PET-MAD relaxed them, and then, with every mass set to 25 u, melted the middle of the stack at 5000 K, held it at 3200 K for 4.5 ps, cooled it to 1400 K in 9 ps and then to 100 K, and relaxed it. r²SCAN at 500 eV (PAW, Γ point, dipole correction) then relaxed it for up to 12 steps, towards 0.12 eV/Å. Atoms tagged 0 stayed where the potentials put them, and those tagged 2 moved as one body. The undoped stacks' and crystalline oxides' values were calculated beforehand in the DFT code, with the same PAW files. A threshold shift is the vacuum step of a blank, which is the same stack with a layer of HfO₂, less this stack's.", "check_against_measurements": "This method missed its check: for six elements, differences between mean shifts were 0.32 V off, where 0.25 was allowed and predicting no change gives 0.44. That supports a large change's direction, and not its size. The other quantities are unchecked. No measured shift was compared for Li. No measured shift was compared for U.", "limits": "There is no silicon channel, gate metal or fixed charge, and the layer was put at the interface by hand. The potentials have no explicit long-range electrostatics. PET-MAD's energies favour large dipoles more than r²SCAN's do, so it probably exaggerates differences between layers. The slab's free faces can set its gap. The melt's height is fixed by an assumed volume for each oxide, which the added thickness mostly repeats.", "note": "This is one small glass. Its step scatters from glass to glass by 0.6 to 1.2 V, depending on the layer, so only the mean of many is a prediction. A state's shares are as the DFT code divides it among the atoms, and another division would give other shares.", "zero_of_the_shifts": "The blank only adds HfO₂ to HfO₂, which should shift nothing, yet its vacuum step lies 0.26 ± 0.05 V from that of the stack with no layer, for an unknown cause. So the zero of these shifts is unsure by about that much, and those from the blank were mostly more negative than the measured ones.", "threshold_shift_of_all_cells_V": {"mean": -0.603, "standard_error": 0.077, "cells": 122, "mean_from_the_stack_with_no_layer": -0.338}, "r2SCAN": {"vacuum_step_hafnia_less_silica_eV": -0.504, "slab_gap_eV": 1.227, "highest_filled_state_shares": {"Si": 0.04, "O": 0.94, "Hf": 0.0, "Li": 0.02, "U": 0.0}, "lowest_empty_state_shares": {"Si": 0.0, "O": 0.11, "Hf": 0.0, "Li": 0.0, "U": 0.88}, "threshold_shift_V": -1.517, "largest_force_left_eV_per_angstrom": 0.236, "dopants": {"Li": {"effective_coordination_number": 2.79, "oxygen_bond_angstrom": 1.974, "share_of_its_oxygens_on_Si": 0.67, "share_of_its_oxygens_on_Hf": 0.17}, "U": {"effective_coordination_number": 4.12, "oxygen_bond_angstrom": 2.008, "share_of_its_oxygens_on_Si": 0.25, "share_of_its_oxygens_on_Hf": 0.38}}, "Si_O_Si_bridges": 42, "oxygens_on_one_Si": 12, "O_O_bonds": 0}, "structure_from_the_learned_potentials": {"cell_angstrom": [10.5, 10.5, 29.0], "elements": "Si O O Si O O Si O O O O O O O O O O O Si Si O Si O O O O Si Si O O Si O O Si Si O Si O Si Si O O O O Si Si O O O O O O O Si Si O O O Si Si Si O O Si O O O Si O O O Si O Hf Hf O Hf O O O Hf O O Hf O O O O O O Hf Hf Hf O O O O Hf O Hf Hf O O Hf Hf O O Hf O Hf Hf O Hf O Hf O Hf O O O O O Hf O O Hf O O O Hf O O O O O O O O O O O Hf O Hf O O Li O O O Li O O O U Li O U O O Li O O U O U", "tags": "1101100101110010011011110110010001000101000001111001001000110110100010101112221221122122211212112222111212211222211211112211221211212112212211121111111111111111111111", "positions_angstrom": [[5.314, 9.587, 10.978], [3.671, 6.836, 9.674], [6.627, 9.704, 5.436], [2.924, 2.344, 15.658], [0.984, 5.398, 15.113], [6.718, 4.893, 7.629], [4.509, 2.993, 8.342], [5.93, 2.825, 9.152], [7.6, 8.615, 7.727], [5.118, 7.53, 15.031], [7.915, 6.174, 12.307], [6.621, 9.551, 9.966], [5.556, 5.339, 5.292], [1.045, 4.351, 5.953], [4.103, 9.972, 9.975], [8.348, 3.036, 8.293], [1.243, 9.675, 5.566], [10.068, 2.471, 10.417], [1.194, 6.29, 11.127], [0.204, 8.68, 6.343], [4.808, 8.22, 11.677], [7.312, 0.38, 12.7], [10.457, 1.235, 12.79], [0.969, 7.695, 10.29], [4.457, 6.346, 7.412], [8.306, 0.782, 11.4], [4.169, 6.776, 11.214], [7.862, 9.688, 6.512], [9.864, 2.401, 6.256], [4.31, 5.106, 14.014], [4.021, 10.445, 8.452], [7.293, 3.114, 5.844], [2.915, 6.08, 5.319], [0.974, 3.285, 9.976], [3.371, 5.82, 8.474], [4.822, 3.277, 6.763], [7.117, 3.914, 8.873], [7.621, 9.41, 13.263], [1.555, 5.878, 6.208], [6.971, 5.904, 11.071], [3.652, 4.265, 8.892], [3.831, 10.454, 5.332], [1.917, 5.953, 7.79], [3.85, 1.557, 8.542], [6.113, 4.17, 6.291], [9.956, 1.079, 11.251], [6.906, 7.008, 9.851], [5.374, 5.721, 11.441], [5.797, 0.272, 11.98], [1.891, 1.73, 6.185], [5.171, 9.845, 7.47], [0.954, 4.965, 10.215], [8.015, 0.734, 7.001], [0.844, 2.901, 6.689], [1.927, 5.186, 16.399], [9.223, 9.119, 5.834], [2.683, 10.059, 7.616], [0.941, 3.118, 8.303], [0.066, 8.878, 9.601], [7.55, 8.368, 9.321], [2.395, 0.167, 6.13], [7.304, 6.234, 15.006], [2.727, 6.376, 11.878], [8.362, 2.306, 6.822], [0.155, 10.334, 10.374], [4.749, 7.971, 5.413], [0.517, 7.113, 5.951], [4.431, 6.442, 5.798], [9.039, 8.434, 9.874], [0.293, 8.938, 7.95], [2.715, 1.265, 16.881], [5.069, 9.499, 5.871], [1.164, 4.994, 17.818], [6.337, 2.268, 19.456], [9.187, 0.498, 17.994], [3.706, 9.102, 21.888], [4.824, 7.354, 22.177], [6.189, 0.351, 23.65], [2.221, 7.35, 19.546], [3.705, 5.607, 21.889], [4.821, 0.353, 22.175], [5.638, 6.24, 17.413], [7.994, 9.679, 18.973], [7.487, 9.096, 23.278], [3.706, 2.105, 21.887], [10.191, 7.623, 20.03], [8.957, 5.6, 21.889], [6.233, 2.097, 21.691], [8.631, 0.347, 23.7], [7.253, 4.173, 18.812], [8.977, 7.63, 18.416], [2.238, 9.101, 23.282], [1.904, 5.239, 19.676], [3.382, 3.854, 23.701], [5.084, 9.06, 18.011], [9.379, 3.927, 13.572], [8.631, 3.845, 23.699], [4.821, 3.855, 22.175], [8.636, 7.348, 23.706], [7.484, 2.096, 23.276], [3.899, 0.262, 18.209], [9.183, 5.808, 17.784], [2.458, 0.418, 19.621], [2.236, 2.103, 23.277], [3.713, 7.437, 18.145], [0.94, 3.853, 23.651], [8.958, 9.096, 21.888], [1.161, 9.119, 19.522], [6.065, 10.124, 15.45], [10.075, 7.348, 22.18], [10.071, 3.848, 22.176], [0.987, 9.092, 21.698], [7.486, 5.597, 23.278], [10.419, 9.243, 17.912], [6.302, 8.974, 19.626], [3.388, 7.355, 23.708], [1.168, 2.026, 19.633], [10.43, 0.416, 15.623], [2.522, 3.406, 19.842], [5.254, 0.379, 19.973], [6.234, 9.094, 21.694], [6.194, 7.348, 23.651], [6.245, 1.678, 15.659], [0.06, 2.072, 17.959], [6.19, 3.851, 23.649], [2.236, 5.603, 23.281], [10.375, 0.328, 20.044], [0.983, 2.097, 21.693], [5.172, 3.76, 20.139], [9.232, 3.874, 18.237], [6.234, 5.598, 21.693], [9.514, 3.514, 16.096], [0.984, 5.597, 21.695], [10.357, 3.875, 19.968], [8.245, 1.947, 19.086], [3.382, 0.354, 23.7], [8.956, 2.096, 21.885], [7.322, 7.162, 19.448], [0.944, 7.348, 23.656], [0.94, 0.353, 23.65], [2.999, 3.913, 16.223], [5.86, 5.551, 19.448], [4.925, 7.432, 20.054], [10.072, 0.347, 22.176], [4.339, 1.975, 14.986], [8.11, 8.452, 16.652], [7.17, 1.065, 9.884], [8.14, 1.277, 16.441], [9.464, 7.538, 14.423], [5.484, 1.614, 17.7], [2.229, 5.696, 13.645], [1.636, 2.349, 14.647], [7.48, 4.578, 10.264], [2.078, 2.65, 10.895], [6.958, 8.376, 15.085], [1.862, 2.075, 12.627], [2.581, 9.157, 17.813], [9.899, 2.05, 14.85], [3.003, 6.438, 16.485], [6.254, 3.745, 15.877], [1.339, 9.989, 16.586], [3.791, 5.51, 18.928], [7.401, 1.531, 13.839], [9.376, 5.789, 13.992], [0.347, 6.17, 12.474], [5.194, 5.428, 15.599]]}, "structure_after_r2SCAN": {"cell_angstrom": [10.5, 10.5, 29.0], "elements": "Si O O Si O O Si O O O O O O O O O O O Si Si O Si O O O O Si Si O O Si O O Si Si O Si O Si Si O O O O Si Si O O O O O O O Si Si O O O Si Si Si O O Si O O O Si O O O Si O Hf Hf O Hf O O O Hf O O Hf O O O O O O Hf Hf Hf O O O O Hf O Hf Hf O O Hf Hf O O Hf O Hf Hf O Hf O Hf O Hf O O O O O Hf O O Hf O O O Hf O O O O O O O O O O O Hf O Hf O O Li O O O Li O O O U Li O U O O Li O O U O U", "tags": "1101100101110010011011110110010001000101000001111001001000110110100010101112221221122122211212112222111212211222211211112211221211212112212211121111111111111111111111", "positions_angstrom": [[5.251, 9.542, 10.943], [3.62, 6.863, 9.657], [6.627, 9.704, 5.436], [2.674, 2.045, 15.675], [0.916, 4.954, 14.686], [6.718, 4.893, 7.629], [4.509, 2.993, 8.342], [5.937, 2.811, 9.135], [7.6, 8.615, 7.727], [5.072, 7.168, 14.46], [7.736, 6.286, 12.301], [6.543, 9.504, 9.92], [5.556, 5.339, 5.292], [1.045, 4.351, 5.953], [4.036, 9.945, 9.965], [8.348, 3.036, 8.293], [1.243, 9.675, 5.566], [10.042, 2.478, 10.355], [1.106, 6.286, 11.061], [0.204, 8.68, 6.343], [4.754, 8.185, 11.666], [7.341, 0.24, 12.463], [10.35, 1.098, 12.668], [0.934, 7.699, 10.251], [4.457, 6.346, 7.412], [8.243, 0.772, 11.158], [4.082, 6.755, 11.199], [7.862, 9.688, 6.512], [9.864, 2.401, 6.256], [4.133, 4.683, 13.612], [4.021, 10.445, 8.452], [7.293, 3.114, 5.844], [2.915, 6.08, 5.319], [0.958, 3.283, 9.969], [3.371, 5.82, 8.474], [4.822, 3.277, 6.763], [7.117, 3.914, 8.873], [7.741, 9.23, 12.846], [1.555, 5.878, 6.208], [6.882, 5.907, 11.026], [3.652, 4.265, 8.892], [3.831, 10.454, 5.332], [1.917, 5.953, 7.79], [3.85, 1.557, 8.542], [6.113, 4.17, 6.291], [9.894, 1.061, 11.119], [6.852, 6.974, 9.78], [5.284, 5.686, 11.354], [5.754, 0.215, 11.938], [1.891, 1.73, 6.185], [5.171, 9.845, 7.47], [0.948, 4.958, 10.14], [8.015, 0.734, 7.001], [0.844, 2.901, 6.689], [1.822, 4.878, 16.007], [9.223, 9.119, 5.834], [2.683, 10.059, 7.616], [0.941, 3.118, 8.303], [0.024, 8.866, 9.572], [7.516, 8.343, 9.309], [2.395, 0.167, 6.13], [7.148, 5.816, 14.759], [2.627, 6.369, 11.842], [8.362, 2.306, 6.822], [0.133, 10.344, 10.262], [4.749, 7.971, 5.413], [0.517, 7.113, 5.951], [4.431, 6.442, 5.798], [9.001, 8.419, 9.87], [0.293, 8.938, 7.95], [2.429, 1.408, 17.167], [5.069, 9.499, 5.871], [1.003, 4.682, 17.375], [6.152, 1.901, 19.048], [8.996, 0.092, 17.668], [3.496, 8.724, 21.4], [4.614, 6.975, 21.688], [5.979, -0.028, 23.161], [2.043, 7.037, 19.093], [3.495, 5.229, 21.4], [4.611, -0.026, 21.686], [5.395, 5.918, 16.974], [7.776, 9.301, 18.574], [7.277, 8.718, 22.789], [3.496, 1.726, 21.398], [9.99, 7.205, 19.55], [8.747, 5.221, 21.4], [6.023, 1.718, 21.202], [8.421, -0.032, 23.211], [6.987, 3.776, 18.302], [8.736, 7.218, 17.97], [2.029, 8.722, 22.793], [1.692, 4.927, 19.255], [3.172, 3.476, 23.212], [4.844, 8.726, 17.555], [9.265, 3.704, 13.109], [8.421, 3.467, 23.21], [4.611, 3.477, 21.686], [8.426, 6.97, 23.217], [7.274, 1.717, 22.787], [3.658, -0.087, 17.881], [8.965, 5.421, 17.326], [2.254, -0.023, 19.322], [2.026, 1.724, 22.788], [3.511, 7.121, 17.688], [0.73, 3.475, 23.162], [8.748, 8.718, 21.399], [0.945, 8.745, 19.061], [6.074, 9.713, 14.878], [9.865, 6.97, 21.692], [9.861, 3.469, 21.687], [0.777, 8.713, 21.209], [7.276, 5.219, 22.789], [10.154, 8.78, 17.455], [6.073, 8.586, 19.156], [3.178, 6.977, 23.219], [1.07, 1.691, 19.038], [10.069, -0.087, 15.306], [2.284, 3.116, 19.522], [5.017, -0.008, 19.528], [6.025, 8.716, 21.205], [5.984, 6.97, 23.162], [5.991, 1.265, 15.361], [-0.23, 1.774, 17.367], [5.98, 3.473, 23.16], [2.026, 5.225, 22.792], [10.186, 0.009, 19.465], [0.773, 1.718, 21.204], [4.938, 3.381, 19.648], [8.961, 3.488, 17.811], [6.024, 5.22, 21.204], [9.192, 3.402, 15.606], [0.774, 5.218, 21.206], [10.143, 3.497, 19.462], [8.056, 1.578, 18.729], [3.172, -0.024, 23.211], [8.746, 1.717, 21.396], [7.086, 6.776, 18.992], [0.735, 6.969, 23.167], [0.73, -0.026, 23.162], [2.962, 3.663, 15.876], [5.612, 5.171, 18.978], [4.699, 7.059, 19.567], [9.862, -0.031, 21.687], [3.934, 1.282, 15.029], [7.734, 8.079, 16.27], [7.097, 1.088, 9.677], [7.936, 1.085, 16.16], [9.382, 7.112, 14.47], [5.337, 1.173, 17.317], [2.228, 5.197, 13.314], [1.341, 1.989, 14.745], [7.46, 4.575, 10.274], [2.034, 2.659, 10.933], [6.947, 7.965, 14.483], [1.698, 1.916, 12.603], [2.323, 8.877, 17.313], [9.634, 1.677, 14.781], [2.805, 6.195, 15.991], [5.93, 3.277, 15.308], [0.782, 8.94, 15.977], [3.557, 5.168, 18.437], [7.454, 1.314, 13.663], [9.308, 5.39, 13.836], [0.151, 6.11, 12.316], [5.044, 5.116, 15.153]]}, "run_times": ["melt and quench of 2 cells with the learned potential PET-MAD, 64 runs (166 atoms): 2,204 to 5,526 s each on 4 vCPUs (AMD EPYC, Intel Xeon).", "r²SCAN relaxation, 127 runs (166 atoms): 460 to 5,782 s each on 16 vCPUs (AMD EPYC, Intel Xeon).", "HSE06 single point, 4 runs (166 atoms): 668 to 1,312 s each on 16 vCPUs (AMD EPYC, Intel Xeon)."]}